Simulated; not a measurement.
{"material": "amorphous Si₀.₆Mg₀.₄O₁.₆ on GaN", "family": "amorphous insulators on GaN and silicon carbide", "design": {"channel": "GaN", "host": "Si", "guest": "Mg", "share": 0.4, "nitrogen": 0}, "what": "one periodic stack of amorphous Si₀.₆Mg₀.₄O₁.₆ and GaN(0001), with two interfaces", "formula": "Ga120Mg20H18N120O89Si30", "method": "Quenched from the melt with the learned potential PET-MAD, and partly relaxed in r²SCAN with the channel's inner planes held. The barriers use this stack's line-up, HSE06 edges for the channel, and dielectric-dependent PBE0 edges for the vibrating glass. The channel is two mirrored halves, whose backs are capped with hydrogen and face each other across a gap.", "check_against_measurements": {"summary": "Barriers for holes were compared with 18 photoemission values from three groups, mostly of simple oxides on GaN. A change of insulator within one group's values was 0.63 eV off, against 1.03 eV for predicting no change, but among the metal oxides alone it was hardly better than predicting no change. Barriers for electrons failed the same check (1.6 eV off, no better than no change), and oxynitrides, the interface's own dipole and the other properties are unchecked.", "properties": {"barrier for holes": {"bar": "missed, with an error in a change of 0.63 eV, where 0.5 was allowed and predicting no change gives 1.03", "least_change_taken_as_resolved": "0.65 eV"}}, "failed": {"barrier for electrons": "an error in a change of 1.63 eV, against a bar of 0.50 and 1.60 for predicting no change"}}, "known_limit": "Against 12 measured cases on GaN and SiC, ten of this method's conduction edges were within about 0.8 eV, as often high as low. MgO's was about 3 eV too low, and that of an oxide of Al and Ti 1.5 eV too high. So a change in the barrier for electrons between insulators was no better than predicting none.", "caveats": ["By our own rule, a cell is partly crystallised if its cations' strongest Bragg peak is over half a perfect crystal's. Glassy ones have 0.15 to 0.4 of it, and some lie between.", "The hybrid's gaps of these glasses can miss those of real films by about 2 eV either way. Silica's is 9.9 eV against a measured 8.9 (Afanas'ev and Stesmans, 2000), and MgO's barriers on GaN are 2.3 eV for holes and 0.1 for electrons, against a measured 1.2 and 2.8 (Supardan and colleagues, 2019)."], "against_photoemission": "This very pair wasn't compared. In the check's SiO₂ on GaN, the barrier for holes is within 0.1 eV of the median of 2 series of measurements (whose values span 1.2 eV). This design may miss by another amount.", "quench_ps": 13.8, "partly_crystallised": false, "strongest_bragg_peak_of_the_cations": 0.186, "barriers_ev": {"electrons": 3.093, "holes": 1.757}, "r2scan_gap_at_one_k_point_ev": 1.219, "largest_force_left_ev_angstrom": 0.119, "structure_from_learned_potential": {"lattice_angstrom": [[9.567, 5.524, 0.0], [-9.567, 5.524, 0.0], [0.0, 0.0, 47.41]], "sites_fractional": [["Ga", 0.0002, 0.4966, 0.5878], ["Ga", 0.168, 0.833, 0.5879], ["Ga", 0.0059, 0.9964, 0.5908], ["Ga", 0.1615, 0.3261, 0.5928], ["Ga", 0.3351, 0.6622, 0.5888], ["Ga", 0.3425, 0.1749, 0.5921], ["Ga", 0.5049, 0.5089, 0.5919], ["Ga", 0.6719, 0.8359, 0.592], ["Ga", 0.5029, 0.9978, 0.5939], ["Ga", 0.668, 0.3308, 0.5935], ["Ga", 0.8275, 0.6542, 0.5919], ["Ga", 0.8369, 0.1661, 0.5925], ["N", 0.1717, 0.6676, 0.5765], ["N", 0.3384, 0.0021, 0.5793], ["N", 0.1712, 0.1669, 0.5781], ["N", 0.3283, 0.4921, 0.5785], ["N", 0.5007, 0.832, 0.5788], ["N", 0.5089, 0.3436, 0.5784], ["N", 0.6716, 0.6719, 0.5777], ["N", 0.8412, 0.0019, 0.5783], ["N", 0.6667, 0.1624, 0.5795], ["N", 0.8324, 0.4929, 0.577], ["N", 0.9956, 0.8235, 0.578], ["N", 0.0019, 0.3304, 0.5773], ["Ga", 0.1674, 0.6667, 0.5357], ["Ga", 0.3354, 0.0015, 0.5373], ["Ga", 0.1676, 0.1672, 0.5372], ["Ga", 0.3323, 0.4975, 0.5369], ["Ga", 0.5008, 0.8342, 0.5372], ["Ga", 0.502, 0.3354, 0.5374], ["Ga", 0.6674, 0.6676, 0.537], ["Ga", 0.8346, 0.0006, 0.5373], ["Ga", 0.667, 0.1666, 0.5379], ["Ga", 0.8321, 0.4988, 0.5366], ["Ga", 0.998, 0.8316, 0.5367], ["Ga", 0.0004, 0.332, 0.5366], ["N", 0.0, 0.5, 0.5235], ["N", 0.1667, 0.8333, 0.5235], ["N", 0.0, 0.0, 0.5235], ["N", 0.1667, 0.3333, 0.5235], ["N", 0.3333, 0.6667, 0.5235], ["N", 0.3333, 0.1667, 0.5235], ["N", 0.5, 0.5, 0.5235], ["N", 0.6667, 0.8333, 0.5235], ["N", 0.5, 0.0, 0.5235], ["N", 0.6667, 0.3333, 0.5235], ["N", 0.8333, 0.6667, 0.5235], ["N", 0.8333, 0.1667, 0.5235], ["Ga", 0.0, 0.5, 0.4822], ["Ga", 0.1667, 0.8333, 0.4822], ["Ga", 0.0, 0.0, 0.4822], ["Ga", 0.1667, 0.3333, 0.4822], ["Ga", 0.3333, 0.6667, 0.4822], ["Ga", 0.3333, 0.1667, 0.4822], ["Ga", 0.5, 0.5, 0.4822], ["Ga", 0.6667, 0.8333, 0.4822], ["Ga", 0.5, 0.0, 0.4822], ["Ga", 0.6667, 0.3333, 0.4822], ["Ga", 0.8333, 0.6667, 0.4822], ["Ga", 0.8333, 0.1667, 0.4822], ["N", 0.1667, 0.6667, 0.4687], ["N", 0.3333, 1.0, 0.4687], ["N", 0.1667, 0.1667, 0.4687], ["N", 0.3333, 0.5, 0.4687], ["N", 0.5, 0.8333, 0.4687], ["N", 0.5, 0.3333, 0.4687], ["N", 0.6667, 0.6667, 0.4687], ["N", 0.8333, 1.0, 0.4687], ["N", 0.6667, 0.1667, 0.4687], ["N", 0.8333, 0.5, 0.4687], ["N", 0.0, 0.8333, 0.4687], ["N", 1.0, 0.3333, 0.4687], ["Ga", 0.1667, 0.6667, 0.4275], ["Ga", 0.3333, 1.0, 0.4275], ["Ga", 0.1667, 0.1667, 0.4275], ["Ga", 0.3333, 0.5, 0.4275], ["Ga", 0.5, 0.8333, 0.4275], ["Ga", 0.5, 0.3333, 0.4275], ["Ga", 0.6667, 0.6667, 0.4275], ["Ga", 0.8333, 1.0, 0.4275], ["Ga", 0.6667, 0.1667, 0.4275], ["Ga", 0.8333, 0.5, 0.4275], ["Ga", 0.0, 0.8333, 0.4275], ["Ga", 1.0, 0.3333, 0.4275], ["N", 0.0, 0.5, 0.414], ["N", 0.1667, 0.8333, 0.414], ["N", 0.0, 0.0, 0.414], ["N", 0.1667, 0.3333, 0.414], ["N", 0.3333, 0.6667, 0.414], ["N", 0.3333, 0.1667, 0.414], ["N", 0.5, 0.5, 0.414], ["N", 0.6667, 0.8333, 0.414], ["N", 0.5, 0.0, 0.414], ["N", 0.6667, 0.3333, 0.414], ["N", 0.8333, 0.6667, 0.414], ["N", 0.8333, 0.1667, 0.414], ["Ga", 0.0, 0.5, 0.3727], ["Ga", 0.1667, 0.8333, 0.3727], ["Ga", 0.0, 0.0, 0.3727], ["Ga", 0.1667, 0.3333, 0.3727], ["Ga", 0.3333, 0.6667, 0.3727], ["Ga", 0.3333, 0.1667, 0.3727], ["Ga", 0.5, 0.5, 0.3727], ["Ga", 0.6667, 0.8333, 0.3727], ["Ga", 0.5, 0.0, 0.3727], ["Ga", 0.6667, 0.3333, 0.3727], ["Ga", 0.8333, 0.6667, 0.3727], ["Ga", 0.8333, 0.1667, 0.3727], ["N", 0.1667, 0.6667, 0.3592], ["N", 0.3333, 1.0, 0.3592], ["N", 0.1667, 0.1667, 0.3592], ["N", 0.3333, 0.5, 0.3592], ["N", 0.5, 0.8333, 0.3592], ["N", 0.5, 0.3333, 0.3592], ["N", 0.6667, 0.6667, 0.3592], ["N", 0.8333, 1.0, 0.3592], ["N", 0.6667, 0.1667, 0.3592], ["N", 0.8333, 0.5, 0.3592], ["N", 0.0, 0.8333, 0.3592], ["N", 1.0, 0.3333, 0.3592], ["H", 0.3333, 1.0, 0.3377], ["H", 0.1667, 0.1667, 0.3377], ["H", 0.3333, 0.5, 0.3377], ["H", 0.5, 0.8333, 0.3377], ["H", 0.6667, 0.6667, 0.3377], ["H", 0.6667, 0.1667, 0.3377], ["H", 0.8333, 0.5, 0.3377], ["H", 0.0, 0.8333, 0.3377], ["H", 1.0, 0.3333, 0.3377], ["Ga", 0.9922, 0.4931, 0.0062], ["Ga", 0.1656, 0.8315, 0.0066], ["Ga", 0.9905, 0.9913, 0.9989], ["Ga", 0.1688, 0.3313, 0.0006], ["Ga", 0.3327, 0.6596, 0.9991], ["Ga", 0.3323, 0.162, 0.9954], ["Ga", 0.4973, 0.4962, 0.9977], ["Ga", 0.6609, 0.8303, 0.0024], ["Ga", 0.506, 0.0132, 0.9998], ["Ga", 0.6513, 0.3119, 0.9962], ["Ga", 0.8222, 0.6581, 0.002], ["Ga", 0.831, 0.162, 0.0005], ["N", 0.1633, 0.6624, 0.013], ["N", 0.3299, 0.9978, 0.0134], ["N", 0.161, 0.1583, 0.0117], ["N", 0.3326, 0.4965, 0.0143], ["N", 0.4925, 0.8351, 0.0121], ["N", 0.495, 0.3254, 0.0119], ["N", 0.6613, 0.6622, 0.0151], ["N", 0.8315, 0.9963, 0.0146], ["N", 0.6745, 0.1687, 0.0162], ["N", 0.8267, 0.495, 0.0139], ["N", 0.9951, 0.8271, 0.0126], ["N", 0.0009, 0.3314, 0.0139], ["Ga", 0.1677, 0.6658, 0.0559], ["Ga", 0.3355, 0.0029, 0.055], ["Ga", 0.1668, 0.1653, 0.0535], ["Ga", 0.3342, 0.4993, 0.0547], ["Ga", 0.499, 0.8344, 0.0541], ["Ga", 0.4997, 0.3323, 0.0532], ["Ga", 0.6646, 0.6652, 0.0553], ["Ga", 0.8333, 0.0001, 0.0551], ["Ga", 0.6683, 0.1681, 0.0556], ["Ga", 0.8302, 0.4983, 0.0552], ["Ga", 0.9978, 0.8332, 0.0553], ["Ga", 1.0, 0.331, 0.0554], ["N", 0.0, 0.5, 0.0683], ["N", 0.1667, 0.8333, 0.0683], ["N", 0.0, 0.0, 0.0683], ["N", 0.1667, 0.3333, 0.0683], ["N", 0.3333, 0.6667, 0.0683], ["N", 0.3333, 0.1667, 0.0683], ["N", 0.5, 0.5, 0.0683], ["N", 0.6667, 0.8333, 0.0683], ["N", 0.5, 0.0, 0.0683], ["N", 0.6667, 0.3333, 0.0683], ["N", 0.8333, 0.6667, 0.0683], ["N", 0.8333, 0.1667, 0.0683], ["Ga", 0.0, 0.5, 0.1096], ["Ga", 0.1667, 0.8333, 0.1096], ["Ga", 0.0, 0.0, 0.1096], ["Ga", 0.1667, 0.3333, 0.1096], ["Ga", 0.3333, 0.6667, 0.1096], ["Ga", 0.3333, 0.1667, 0.1096], ["Ga", 0.5, 0.5, 0.1096], ["Ga", 0.6667, 0.8333, 0.1096], ["Ga", 0.5, 0.0, 0.1096], ["Ga", 0.6667, 0.3333, 0.1096], ["Ga", 0.8333, 0.6667, 0.1096], ["Ga", 0.8333, 0.1667, 0.1096], ["N", 0.1667, 0.6667, 0.1231], ["N", 0.3333, 1.0, 0.1231], ["N", 0.1667, 0.1667, 0.1231], ["N", 0.3333, 0.5, 0.1231], ["N", 0.5, 0.8333, 0.1231], ["N", 0.5, 0.3333, 0.1231], ["N", 0.6667, 0.6667, 0.1231], ["N", 0.8333, 1.0, 0.1231], ["N", 0.6667, 0.1667, 0.1231], ["N", 0.8333, 0.5, 0.1231], ["N", 0.0, 0.8333, 0.1231], ["N", 1.0, 0.3333, 0.1231], ["Ga", 0.1667, 0.6667, 0.1643], ["Ga", 0.3333, 1.0, 0.1643], ["Ga", 0.1667, 0.1667, 0.1643], ["Ga", 0.3333, 0.5, 0.1643], ["Ga", 0.5, 0.8333, 0.1643], ["Ga", 0.5, 0.3333, 0.1643], ["Ga", 0.6667, 0.6667, 0.1643], ["Ga", 0.8333, 1.0, 0.1643], ["Ga", 0.6667, 0.1667, 0.1643], ["Ga", 0.8333, 0.5, 0.1643], ["Ga", 0.0, 0.8333, 0.1643], ["Ga", 1.0, 0.3333, 0.1643], ["N", 0.0, 0.5, 0.1778], ["N", 0.1667, 0.8333, 0.1778], ["N", 0.0, 0.0, 0.1778], ["N", 0.1667, 0.3333, 0.1778], ["N", 0.3333, 0.6667, 0.1778], ["N", 0.3333, 0.1667, 0.1778], ["N", 0.5, 0.5, 0.1778], ["N", 0.6667, 0.8333, 0.1778], ["N", 0.5, 0.0, 0.1778], ["N", 0.6667, 0.3333, 0.1778], ["N", 0.8333, 0.6667, 0.1778], ["N", 0.8333, 0.1667, 0.1778], ["Ga", 0.0, 0.5, 0.2191], ["Ga", 0.1667, 0.8333, 0.2191], ["Ga", 0.0, 0.0, 0.2191], ["Ga", 0.1667, 0.3333, 0.2191], ["Ga", 0.3333, 0.6667, 0.2191], ["Ga", 0.3333, 0.1667, 0.2191], ["Ga", 0.5, 0.5, 0.2191], ["Ga", 0.6667, 0.8333, 0.2191], ["Ga", 0.5, 0.0, 0.2191], ["Ga", 0.6667, 0.3333, 0.2191], ["Ga", 0.8333, 0.6667, 0.2191], ["Ga", 0.8333, 0.1667, 0.2191], ["N", 0.1667, 0.6667, 0.2326], ["N", 0.3333, 1.0, 0.2326], ["N", 0.1667, 0.1667, 0.2326], ["N", 0.3333, 0.5, 0.2326], ["N", 0.5, 0.8333, 0.2326], ["N", 0.5, 0.3333, 0.2326], ["N", 0.6667, 0.6667, 0.2326], ["N", 0.8333, 1.0, 0.2326], ["N", 0.6667, 0.1667, 0.2326], ["N", 0.8333, 0.5, 0.2326], ["N", 0.0, 0.8333, 0.2326], ["N", 1.0, 0.3333, 0.2326], ["H", 0.3333, 1.0, 0.2541], ["H", 0.1667, 0.1667, 0.2541], ["H", 0.3333, 0.5, 0.2541], ["H", 0.5, 0.8333, 0.2541], ["H", 0.6667, 0.6667, 0.2541], ["H", 0.6667, 0.1667, 0.2541], ["H", 0.8333, 0.5, 0.2541], ["H", 0.0, 0.8333, 0.2541], ["H", 1.0, 0.3333, 0.2541], ["Si", 0.7741, 0.5247, 0.9413], ["O", 0.9117, 0.2553, 0.837], ["O", 0.2922, 0.4779, 0.9161], ["O", 0.1067, 0.8885, 0.718], ["Si", 0.6666, 0.5374, 0.7378], ["Si", 0.1544, 0.6563, 0.6395], ["O", 0.6907, 0.015, 0.8752], ["O", 0.2359, 0.8564, 0.8079], ["Mg", 0.2474, 0.0606, 0.7026], ["O", 0.8031, 0.6669, 0.9608], ["Mg", 0.8231, 0.214, 0.8816], ["O", 0.7407, 0.6776, 0.8587], ["Si", 0.5853, 0.315, 0.8998], ["O", 0.9308, 0.1417, 0.7749], ["O", 0.9686, 0.1209, 0.6728], ["O", 0.0596, 0.4682, 0.9363], ["O", 0.612, 0.3757, 0.8669], ["O", 0.8473, 0.4824, 0.6724], ["O", 0.9597, 0.7855, 0.6654], ["O", 0.7448, 0.7755, 0.9169], ["Mg", 0.5746, 0.7398, 0.7121], ["Si", 0.2674, 0.8459, 0.8941], ["Mg", 0.9048, 0.5138, 0.7489], ["Si", 0.5332, 0.9028, 0.8662], ["O", 0.1972, 0.4318, 0.7857], ["O", 0.3295, 0.3492, 0.7511], ["O", 0.5024, 0.6039, 0.6246], ["O", 0.1486, 0.2347, 0.867], ["O", 0.4654, 0.9409, 0.8392], ["O", 0.2391, 0.4915, 0.8417], ["O", 0.2961, 0.6162, 0.9624], ["O", 0.2581, 0.9444, 0.9184], ["O", 0.8762, 0.3268, 0.7614], ["O", 0.9152, 0.5847, 0.9234], ["O", 0.3787, 0.2098, 0.6289], ["Si", 0.6066, 0.9358, 0.6509], ["O", 0.363, 0.1106, 0.834], ["O", 0.4258, 0.8745, 0.8928], ["Si", 0.3228, 0.9529, 0.8355], ["O", 0.4907, 0.5105, 0.8832], ["Si", 0.5909, 0.261, 0.772], ["O", 0.9537, 0.7005, 0.814], ["O", 0.1367, 0.6475, 0.6727], ["O", 0.4407, 0.2455, 0.7834], ["O", 0.6701, 0.3169, 0.6324], ["O", 0.8647, 0.2024, 0.6301], ["Mg", 0.9852, 0.1534, 0.9448], ["O", 0.7053, 0.796, 0.8045], ["O", 0.4217, 0.2174, 0.9091], ["O", 0.6984, 0.0345, 0.6767], ["O", 0.9608, 0.4334, 0.8843], ["Si", 0.3081, 0.202, 0.762], ["O", 0.0746, 0.6737, 0.7673], ["O", 0.0986, 0.3321, 0.7362], ["O", 0.4998, 0.4897, 0.961], ["O", 0.5461, 0.5224, 0.7147], ["O", 0.5916, 0.4419, 0.6679], ["Si", 0.985, 0.0266, 0.7796], ["O", 0.3445, 0.1175, 0.7388], ["O", 0.304, 0.6559, 0.6318], ["O", 0.0661, 0.994, 0.627], ["O", 0.8532, 0.1314, 0.7216], ["Mg", 0.5099, 0.2914, 0.8262], ["O", 0.1479, 0.1011, 0.7703], ["O", 0.9421, 0.9833, 0.8693], ["O", 0.0296, 0.522, 0.6255], ["Si", 0.245, 0.4367, 0.7524], ["O", 0.224, 0.8751, 0.8633], ["Si", 0.2087, 0.4761, 0.9438], ["Mg", 0.0401, 0.4488, 0.8483], ["Mg", 0.8707, 0.8013, 0.8286], ["O", 0.771, 0.5887, 0.6276], ["Mg", 0.1562, 0.7541, 0.7301], ["O", 0.537, 0.135, 0.9703], ["O", 0.83, 0.1605, 0.9624], ["O", 0.6779, 0.2425, 0.9056], ["Mg", 0.7411, 0.847, 0.8796], ["Si", 0.8292, 0.0363, 0.6936], ["O", 0.6586, 0.3943, 0.75], ["Si", 0.0897, 0.8918, 0.6487], ["Si", 0.7113, 0.7863, 0.7709], ["O", 0.7513, 0.3973, 0.9617], ["O", 0.1578, 0.8022, 0.6286], ["O", 0.61, 0.8194, 0.7513], ["O", 0.8199, 0.6191, 0.7254], ["Si", 0.4424, 0.042, 0.7308], ["O", 0.9506, 0.1669, 0.9056], ["O", 0.1098, 0.5808, 0.8148], ["Si", 0.0233, 0.5407, 0.9103], ["Si", 0.9396, 0.2379, 0.7469], ["Mg", 0.4173, 0.7625, 0.7629], ["O", 0.7832, 0.8757, 0.7007], ["O", 0.0093, 0.3719, 0.6741], ["Si", 0.0469, 0.1154, 0.8893], ["Mg", 0.6957, 0.1988, 0.9448], ["Si", 0.728, 0.4636, 0.6498], ["O", 0.5286, 0.4841, 0.8294], ["O", 0.4569, 0.0744, 0.6977], ["Mg", 0.2184, 0.1813, 0.65], ["O", 0.66, 0.8122, 0.9647], ["Mg", 0.5349, 0.6738, 0.8246], ["Mg", 0.9196, 0.799, 0.7048], ["O", 0.69, 0.9015, 0.628], ["O", 0.3662, 0.8776, 0.7388], ["Si", 0.991, 0.2528, 0.6518], ["O", 0.6459, 0.4621, 0.9188], ["O", 0.5091, 0.9917, 0.6352], ["O", 0.389, 0.6806, 0.8011], ["O", 0.1619, 0.6828, 0.901], ["Si", 0.2806, 0.0983, 0.9258], ["O", 0.2298, 0.0093, 0.6639], ["O", 0.3349, 0.5906, 0.74], ["O", 0.9796, 0.9974, 0.8124], ["O", 0.6537, 0.6204, 0.7643], ["O", 0.3912, 0.5191, 0.6744], ["Si", 0.6037, 0.5246, 0.8602], ["Mg", 0.0006, 0.1384, 0.8383], ["O", 0.9355, 0.9514, 0.9597], ["Si", 0.4608, 0.4254, 0.686], ["O", 0.8776, 0.888, 0.7616], ["Mg", 0.292, 0.4264, 0.876], ["Si", 0.4273, 0.6331, 0.6498], ["O", 0.5701, 0.1275, 0.7536], ["Mg", 0.4533, 0.124, 0.6562], ["O", 0.152, 0.3275, 0.9616], ["O", 0.3346, 0.2673, 0.6873], ["O", 0.5087, 0.7801, 0.668], ["Si", 0.9942, 0.5044, 0.6847], ["Si", 0.7875, 0.8123, 0.9487], ["Si", 0.2424, 0.5497, 0.8104], ["Mg", 0.8296, 0.2504, 0.8009], ["O", 0.2749, 0.1179, 0.9591], ["O", 0.137, 0.2957, 0.6335], ["O", 0.141, 0.0997, 0.9141], ["O", 0.0208, 0.5424, 0.7171], ["O", 0.5478, 0.7674, 0.8598], ["Mg", 0.5014, 0.5476, 0.9236], ["O", 0.6694, 0.2825, 0.8014], ["Si", 0.0888, 0.7119, 0.8006]]}, "structure_after_r2scan": {"lattice_angstrom": [[9.567, 5.524, 0.0], [-9.567, 5.524, 0.0], [0.0, 0.0, 47.41]], "sites_fractional": [["Ga", 0.9997, 0.4982, 0.5879], ["Ga", 0.1684, 0.8354, 0.5879], ["Ga", 0.0053, 0.9979, 0.5909], ["Ga", 0.1604, 0.3274, 0.5929], ["Ga", 0.3352, 0.6639, 0.5888], ["Ga", 0.3422, 0.1775, 0.592], ["Ga", 0.505, 0.5116, 0.5921], ["Ga", 0.6707, 0.8371, 0.593], ["Ga", 0.5032, 0.0003, 0.5939], ["Ga", 0.6684, 0.3327, 0.5933], ["Ga", 0.8278, 0.6563, 0.5918], ["Ga", 0.8363, 0.1673, 0.5931], ["N", 0.1716, 0.6696, 0.5765], ["N", 0.3386, 0.0044, 0.5792], ["N", 0.1703, 0.1686, 0.5781], ["N", 0.328, 0.4934, 0.5786], ["N", 0.5007, 0.8339, 0.5789], ["N", 0.5094, 0.3459, 0.5783], ["N", 0.6719, 0.674, 0.5778], ["N", 0.8408, 0.0033, 0.5786], ["N", 0.6672, 0.1645, 0.5794], ["N", 0.8324, 0.4949, 0.577], ["N", 0.9962, 0.8257, 0.578], ["N", 0.0015, 0.3322, 0.5774], ["Ga", 0.1674, 0.6669, 0.5359], ["Ga", 0.3356, 0.0019, 0.5374], ["Ga", 0.1674, 0.1676, 0.5373], ["Ga", 0.3321, 0.4976, 0.5371], ["Ga", 0.501, 0.8346, 0.5373], ["Ga", 0.5022, 0.3359, 0.5375], ["Ga", 0.6675, 0.6681, 0.5371], ["Ga", 0.8345, 0.0009, 0.5376], ["Ga", 0.6671, 0.1669, 0.538], ["Ga", 0.832, 0.499, 0.5366], ["Ga", 0.9979, 0.8318, 0.5368], ["Ga", 0.0003, 0.3321, 0.5368], ["N", 0.0, 0.5, 0.5235], ["N", 0.1667, 0.8333, 0.5235], ["N", 0.0, 0.0, 0.5235], ["N", 0.1667, 0.3333, 0.5235], ["N", 0.3333, 0.6667, 0.5235], ["N", 0.3333, 0.1667, 0.5235], ["N", 0.5, 0.5, 0.5235], ["N", 0.6667, 0.8333, 0.5235], ["N", 0.5, 0.0, 0.5235], ["N", 0.6667, 0.3333, 0.5235], ["N", 0.8333, 0.6667, 0.5235], ["N", 0.8333, 0.1667, 0.5235], ["Ga", 0.0, 0.5, 0.4822], ["Ga", 0.1667, 0.8333, 0.4822], ["Ga", 0.0, 0.0, 0.4822], ["Ga", 0.1667, 0.3333, 0.4822], ["Ga", 0.3333, 0.6667, 0.4822], ["Ga", 0.3333, 0.1667, 0.4822], ["Ga", 0.5, 0.5, 0.4822], ["Ga", 0.6667, 0.8333, 0.4822], ["Ga", 0.5, 0.0, 0.4822], ["Ga", 0.6667, 0.3333, 0.4822], ["Ga", 0.8333, 0.6667, 0.4822], ["Ga", 0.8333, 0.1667, 0.4822], ["N", 0.1667, 0.6667, 0.4687], ["N", 0.3333, 1.0, 0.4687], ["N", 0.1667, 0.1667, 0.4687], ["N", 0.3333, 0.5, 0.4687], ["N", 0.5, 0.8333, 0.4687], ["N", 0.5, 0.3333, 0.4687], ["N", 0.6667, 0.6667, 0.4687], ["N", 0.8333, 1.0, 0.4687], ["N", 0.6667, 0.1667, 0.4687], ["N", 0.8333, 0.5, 0.4687], ["N", 0.0, 0.8333, 0.4687], ["N", 1.0, 0.3333, 0.4687], ["Ga", 0.1667, 0.6667, 0.4275], ["Ga", 0.3333, 1.0, 0.4275], ["Ga", 0.1667, 0.1667, 0.4275], ["Ga", 0.3333, 0.5, 0.4275], ["Ga", 0.5, 0.8333, 0.4275], ["Ga", 0.5, 0.3333, 0.4275], ["Ga", 0.6667, 0.6667, 0.4275], ["Ga", 0.8333, 1.0, 0.4275], ["Ga", 0.6667, 0.1667, 0.4275], ["Ga", 0.8333, 0.5, 0.4275], ["Ga", 0.0, 0.8333, 0.4275], ["Ga", 1.0, 0.3333, 0.4275], ["N", 0.0, 0.5, 0.414], ["N", 0.1667, 0.8333, 0.414], ["N", 0.0, 0.0, 0.414], ["N", 0.1667, 0.3333, 0.414], ["N", 0.3333, 0.6667, 0.414], ["N", 0.3333, 0.1667, 0.414], ["N", 0.5, 0.5, 0.414], ["N", 0.6667, 0.8333, 0.414], ["N", 0.5, 0.0, 0.414], ["N", 0.6667, 0.3333, 0.414], ["N", 0.8333, 0.6667, 0.414], ["N", 0.8333, 0.1667, 0.414], ["Ga", 0.0, 0.5, 0.3727], ["Ga", 0.1667, 0.8333, 0.3727], ["Ga", 0.0, 0.0, 0.3727], ["Ga", 0.1667, 0.3333, 0.3727], ["Ga", 0.3333, 0.6667, 0.3727], ["Ga", 0.3333, 0.1667, 0.3727], ["Ga", 0.5, 0.5, 0.3727], ["Ga", 0.6667, 0.8333, 0.3727], ["Ga", 0.5, 0.0, 0.3727], ["Ga", 0.6667, 0.3333, 0.3727], ["Ga", 0.8333, 0.6667, 0.3727], ["Ga", 0.8333, 0.1667, 0.3727], ["N", 0.1667, 0.6667, 0.3592], ["N", 0.3333, 1.0, 0.3592], ["N", 0.1667, 0.1667, 0.3592], ["N", 0.3333, 0.5, 0.3592], ["N", 0.5, 0.8333, 0.3592], ["N", 0.5, 0.3333, 0.3592], ["N", 0.6667, 0.6667, 0.3592], ["N", 0.8333, 1.0, 0.3592], ["N", 0.6667, 0.1667, 0.3592], ["N", 0.8333, 0.5, 0.3592], ["N", 0.0, 0.8333, 0.3592], ["N", 1.0, 0.3333, 0.3592], ["H", 0.3333, 1.0, 0.3377], ["H", 0.1667, 0.1667, 0.3377], ["H", 0.3333, 0.5, 0.3377], ["H", 0.5, 0.8333, 0.3377], ["H", 0.6667, 0.6667, 0.3377], ["H", 0.6667, 0.1667, 0.3377], ["H", 0.8333, 0.5, 0.3377], ["H", 0.0, 0.8333, 0.3377], ["H", 1.0, 0.3333, 0.3377], ["Ga", 0.992, 0.4944, 0.0054], ["Ga", 0.1655, 0.833, 0.0064], ["Ga", 0.9932, 0.9957, 0.9993], ["Ga", 0.1692, 0.3339, 0.0005], ["Ga", 0.3333, 0.6615, 0.9992], ["Ga", 0.333, 0.1644, 0.9952], ["Ga", 0.4978, 0.4974, 0.9983], ["Ga", 0.6624, 0.8322, 0.0016], ["Ga", 0.5068, 0.0155, 0.9993], ["Ga", 0.6517, 0.3142, 0.9958], ["Ga", 0.823, 0.6609, 0.002], ["Ga", 0.8312, 0.1637, 0.0002], ["N", 0.1636, 0.6638, 0.013], ["N", 0.3306, 0.9997, 0.0131], ["N", 0.1632, 0.1619, 0.0119], ["N", 0.333, 0.4984, 0.0144], ["N", 0.4942, 0.837, 0.0118], ["N", 0.4957, 0.3265, 0.0121], ["N", 0.662, 0.6645, 0.015], ["N", 0.8319, 0.9982, 0.0146], ["N", 0.6747, 0.1705, 0.016], ["N", 0.8276, 0.4976, 0.0138], ["N", 0.9956, 0.8295, 0.0129], ["N", 0.0008, 0.3331, 0.014], ["Ga", 0.1675, 0.6657, 0.0556], ["Ga", 0.3357, 0.0032, 0.0547], ["Ga", 0.1671, 0.166, 0.0535], ["Ga", 0.3341, 0.4993, 0.0547], ["Ga", 0.4994, 0.8348, 0.0538], ["Ga", 0.4998, 0.3322, 0.0532], ["Ga", 0.6647, 0.6656, 0.0552], ["Ga", 0.8331, 0.0003, 0.0549], ["Ga", 0.6684, 0.1684, 0.0553], ["Ga", 0.8302, 0.4985, 0.055], ["Ga", 0.9977, 0.8333, 0.0553], ["Ga", 0.9998, 0.3314, 0.0552], ["N", 0.0, 0.5, 0.0683], ["N", 0.1667, 0.8333, 0.0683], ["N", 0.0, 0.0, 0.0683], ["N", 0.1667, 0.3333, 0.0683], ["N", 0.3333, 0.6667, 0.0683], ["N", 0.3333, 0.1667, 0.0683], ["N", 0.5, 0.5, 0.0683], ["N", 0.6667, 0.8333, 0.0683], ["N", 0.5, 0.0, 0.0683], ["N", 0.6667, 0.3333, 0.0683], ["N", 0.8333, 0.6667, 0.0683], ["N", 0.8333, 0.1667, 0.0683], ["Ga", 0.0, 0.5, 0.1096], ["Ga", 0.1667, 0.8333, 0.1096], ["Ga", 0.0, 0.0, 0.1096], ["Ga", 0.1667, 0.3333, 0.1096], ["Ga", 0.3333, 0.6667, 0.1096], ["Ga", 0.3333, 0.1667, 0.1096], ["Ga", 0.5, 0.5, 0.1096], ["Ga", 0.6667, 0.8333, 0.1096], ["Ga", 0.5, 0.0, 0.1096], ["Ga", 0.6667, 0.3333, 0.1096], ["Ga", 0.8333, 0.6667, 0.1096], ["Ga", 0.8333, 0.1667, 0.1096], ["N", 0.1667, 0.6667, 0.1231], ["N", 0.3333, 1.0, 0.1231], ["N", 0.1667, 0.1667, 0.1231], ["N", 0.3333, 0.5, 0.1231], ["N", 0.5, 0.8333, 0.1231], ["N", 0.5, 0.3333, 0.1231], ["N", 0.6667, 0.6667, 0.1231], ["N", 0.8333, 1.0, 0.1231], ["N", 0.6667, 0.1667, 0.1231], ["N", 0.8333, 0.5, 0.1231], ["N", 0.0, 0.8333, 0.1231], ["N", 1.0, 0.3333, 0.1231], ["Ga", 0.1667, 0.6667, 0.1643], ["Ga", 0.3333, 1.0, 0.1643], ["Ga", 0.1667, 0.1667, 0.1643], ["Ga", 0.3333, 0.5, 0.1643], ["Ga", 0.5, 0.8333, 0.1643], ["Ga", 0.5, 0.3333, 0.1643], ["Ga", 0.6667, 0.6667, 0.1643], ["Ga", 0.8333, 1.0, 0.1643], ["Ga", 0.6667, 0.1667, 0.1643], ["Ga", 0.8333, 0.5, 0.1643], ["Ga", 0.0, 0.8333, 0.1643], ["Ga", 1.0, 0.3333, 0.1643], ["N", 0.0, 0.5, 0.1778], ["N", 0.1667, 0.8333, 0.1778], ["N", 0.0, 0.0, 0.1778], ["N", 0.1667, 0.3333, 0.1778], ["N", 0.3333, 0.6667, 0.1778], ["N", 0.3333, 0.1667, 0.1778], ["N", 0.5, 0.5, 0.1778], ["N", 0.6667, 0.8333, 0.1778], ["N", 0.5, 0.0, 0.1778], ["N", 0.6667, 0.3333, 0.1778], ["N", 0.8333, 0.6667, 0.1778], ["N", 0.8333, 0.1667, 0.1778], ["Ga", 0.0, 0.5, 0.2191], ["Ga", 0.1667, 0.8333, 0.2191], ["Ga", 0.0, 0.0, 0.2191], ["Ga", 0.1667, 0.3333, 0.2191], ["Ga", 0.3333, 0.6667, 0.2191], ["Ga", 0.3333, 0.1667, 0.2191], ["Ga", 0.5, 0.5, 0.2191], ["Ga", 0.6667, 0.8333, 0.2191], ["Ga", 0.5, 0.0, 0.2191], ["Ga", 0.6667, 0.3333, 0.2191], ["Ga", 0.8333, 0.6667, 0.2191], ["Ga", 0.8333, 0.1667, 0.2191], ["N", 0.1667, 0.6667, 0.2326], ["N", 0.3333, 1.0, 0.2326], ["N", 0.1667, 0.1667, 0.2326], ["N", 0.3333, 0.5, 0.2326], ["N", 0.5, 0.8333, 0.2326], ["N", 0.5, 0.3333, 0.2326], ["N", 0.6667, 0.6667, 0.2326], ["N", 0.8333, 1.0, 0.2326], ["N", 0.6667, 0.1667, 0.2326], ["N", 0.8333, 0.5, 0.2326], ["N", 0.0, 0.8333, 0.2326], ["N", 1.0, 0.3333, 0.2326], ["H", 0.3333, 1.0, 0.2541], ["H", 0.1667, 0.1667, 0.2541], ["H", 0.3333, 0.5, 0.2541], ["H", 0.5, 0.8333, 0.2541], ["H", 0.6667, 0.6667, 0.2541], ["H", 0.6667, 0.1667, 0.2541], ["H", 0.8333, 0.5, 0.2541], ["H", 0.0, 0.8333, 0.2541], ["H", 1.0, 0.3333, 0.2541], ["Si", 0.7766, 0.5326, 0.9413], ["O", 0.9143, 0.2732, 0.8366], ["O", 0.287, 0.4767, 0.9162], ["O", 0.1057, 0.9094, 0.7183], ["Si", 0.6715, 0.5574, 0.7362], ["Si", 0.1531, 0.6614, 0.6392], ["O", 0.6969, 0.0301, 0.8755], ["O", 0.2493, 0.8778, 0.8073], ["Mg", 0.2483, 0.0766, 0.7022], ["O", 0.8069, 0.6741, 0.9609], ["Mg", 0.8292, 0.2285, 0.881], ["O", 0.7448, 0.6914, 0.8587], ["Si", 0.5891, 0.3267, 0.8995], ["O", 0.9426, 0.1708, 0.7746], ["O", 0.9637, 0.1272, 0.6733], ["O", 0.0601, 0.4787, 0.9369], ["O", 0.616, 0.3904, 0.867], ["O", 0.8467, 0.4883, 0.6728], ["O", 0.9608, 0.7924, 0.6661], ["O", 0.7747, 0.8024, 0.9161], ["Mg", 0.5583, 0.733, 0.7219], ["Si", 0.2736, 0.8568, 0.8938], ["Mg", 0.9123, 0.5366, 0.7491], ["Si", 0.5405, 0.9185, 0.866], ["O", 0.2041, 0.4595, 0.7852], ["O", 0.3396, 0.3758, 0.7521], ["O", 0.5057, 0.6176, 0.6237], ["O", 0.1531, 0.249, 0.8667], ["O", 0.4756, 0.963, 0.8395], ["O", 0.2386, 0.5061, 0.8415], ["O", 0.2992, 0.6189, 0.9624], ["O", 0.2651, 0.9568, 0.918], ["O", 0.8824, 0.3502, 0.7609], ["O", 0.9176, 0.5947, 0.9232], ["O", 0.3774, 0.2181, 0.6285], ["Si", 0.6067, 0.9459, 0.6509], ["O", 0.3659, 0.1265, 0.8357], ["O", 0.4318, 0.8856, 0.8926], ["Si", 0.3306, 0.9701, 0.8358], ["O", 0.4935, 0.5245, 0.8834], ["Si", 0.5949, 0.2826, 0.7726], ["O", 0.9659, 0.7297, 0.814], ["O", 0.1379, 0.6547, 0.6724], ["O", 0.4423, 0.2607, 0.784], ["O", 0.6705, 0.3222, 0.6322], ["O", 0.8641, 0.2118, 0.6303], ["Mg", 0.9858, 0.1572, 0.9442], ["O", 0.7141, 0.804, 0.8042], ["O", 0.4253, 0.2311, 0.9089], ["O", 0.6961, 0.0454, 0.6769], ["O", 0.9668, 0.4467, 0.8844], ["Si", 0.3153, 0.2256, 0.7617], ["O", 0.0835, 0.6959, 0.7674], ["O", 0.1098, 0.3621, 0.7359], ["O", 0.5023, 0.4888, 0.9618], ["O", 0.5453, 0.5238, 0.7132], ["O", 0.5898, 0.4445, 0.6668], ["Si", 0.9934, 0.0532, 0.779], ["O", 0.3531, 0.146, 0.7376], ["O", 0.3004, 0.6584, 0.6311], ["O", 0.0653, 0.9982, 0.6271], ["O", 0.8602, 0.1552, 0.7214], ["Mg", 0.513, 0.3056, 0.8265], ["O", 0.1551, 0.1249, 0.7694], ["O", 0.9473, 0.9969, 0.8677], ["O", 0.0262, 0.5283, 0.6255], ["Si", 0.2561, 0.4638, 0.7525], ["O", 0.2297, 0.8833, 0.8629], ["Si", 0.2063, 0.48, 0.9438], ["Mg", 0.0404, 0.4673, 0.8476], ["Mg", 0.8812, 0.8265, 0.8294], ["O", 0.7747, 0.5957, 0.6277], ["Mg", 0.1582, 0.7783, 0.73], ["O", 0.539, 0.1383, 0.9699], ["O", 0.8307, 0.1649, 0.9622], ["O", 0.6819, 0.2548, 0.9053], ["Mg", 0.747, 0.8604, 0.8796], ["Si", 0.8249, 0.0475, 0.6948], ["O", 0.6636, 0.4255, 0.7535], ["Si", 0.0907, 0.8974, 0.649], ["Si", 0.7186, 0.8211, 0.7707], ["O", 0.7532, 0.4038, 0.9614], ["O", 0.158, 0.8082, 0.6286], ["O", 0.6155, 0.8673, 0.756], ["O", 0.8262, 0.6342, 0.7249], ["Si", 0.4488, 0.0671, 0.7304], ["O", 0.9545, 0.1765, 0.9051], ["O", 0.1159, 0.6041, 0.8151], ["Si", 0.0276, 0.5529, 0.9105], ["Si", 0.949, 0.2645, 0.7462], ["Mg", 0.4192, 0.7985, 0.7658], ["O", 0.7787, 0.8889, 0.7035], ["O", 0.0103, 0.3807, 0.6744], ["Si", 0.051, 0.1265, 0.8883], ["Mg", 0.6967, 0.2032, 0.9441], ["Si", 0.7298, 0.4693, 0.6496], ["O", 0.5303, 0.4981, 0.8297], ["O", 0.4624, 0.0945, 0.6972], ["Mg", 0.2161, 0.1866, 0.6496], ["O", 0.6667, 0.8174, 0.9639], ["Mg", 0.5422, 0.6892, 0.824], ["Mg", 0.9186, 0.8168, 0.7048], ["O", 0.6932, 0.9145, 0.628], ["O", 0.3673, 0.904, 0.7395], ["Si", 0.9891, 0.2594, 0.6523], ["O", 0.648, 0.4724, 0.9189], ["O", 0.5107, 0.0025, 0.6347], ["O", 0.3952, 0.7032, 0.8024], ["O", 0.1681, 0.695, 0.902], ["Si", 0.2838, 0.1088, 0.9252], ["O", 0.2311, 0.0162, 0.6639], ["O", 0.3569, 0.6207, 0.741], ["O", 0.9852, 0.0212, 0.8117], ["O", 0.6492, 0.6634, 0.7562], ["O", 0.3923, 0.5275, 0.673], ["Si", 0.6072, 0.5396, 0.8604], ["Mg", 0.0079, 0.1614, 0.8375], ["O", 0.9435, 0.9609, 0.9607], ["Si", 0.4603, 0.4328, 0.6845], ["O", 0.8835, 0.9167, 0.7611], ["Mg", 0.2946, 0.4415, 0.8751], ["Si", 0.4291, 0.6444, 0.6492], ["O", 0.5776, 0.1552, 0.7527], ["Mg", 0.4585, 0.1377, 0.6558], ["O", 0.1495, 0.332, 0.9618], ["O", 0.3312, 0.2765, 0.6862], ["O", 0.503, 0.7914, 0.6664], ["Si", 0.9958, 0.514, 0.685], ["Si", 0.7982, 0.8229, 0.9485], ["Si", 0.2477, 0.5722, 0.8108], ["Mg", 0.8335, 0.2668, 0.8], ["O", 0.2786, 0.129, 0.9586], ["O", 0.1338, 0.2996, 0.6335], ["O", 0.1441, 0.1086, 0.9132], ["O", 0.0252, 0.5586, 0.7171], ["O", 0.5546, 0.7837, 0.8589], ["Mg", 0.4872, 0.5296, 0.9242], ["O", 0.6721, 0.2976, 0.8019], ["Si", 0.0981, 0.7358, 0.8005]]}, "definitions": "The barrier for holes is the channel's valence edge less the insulator's, and that for electrons is the insulator's conduction edge less the channel's. By our own rule, the glass's valence edge passes over one filled level for every 20 anions, which in oxides usually puts it 0.2 to 0.7 eV under the highest, and with nitrogen can put it further. Its conduction edge passes over up to as many empty levels that are spread over fewer than ten atoms.", "run_times": ["r²SCAN and HSE06 on the channel's crystal (4 atoms): 11 s on 16 vCPUs (Intel Xeon).", "melt, quench and vibrations of the glass with PET-MAD, 6 runs (117 atoms): 1,470 to 2,475 s each on 4 vCPUs (AMD EPYC, Intel Xeon).", "r²SCAN relaxation of the glass in the DFT code, 6 runs (117 atoms): 83 to 596 s each on 16 vCPUs (AMD EPYC, Intel Xeon).", "levels of the glass in the DFT code, once with HSE06 and twice with dielectric-dependent PBE0, 6 runs (117 atoms): 192 to 571 s each on 16 vCPUs (AMD EPYC, Intel Xeon).", "melt and quench of the insulator on the channel with PET-MAD, 10 runs (307 atoms): 1,361 to 2,527 s each on 16 vCPUs (AMD EPYC, Intel Xeon).", "r²SCAN relaxation of the stack in the DFT code, 10 runs (397 atoms): 345 to 885 s each on 16 vCPUs (AMD EPYC, Intel Xeon)."]}